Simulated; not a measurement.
{"material": "Rh(001) on AlF₃(10−10) (rhombohedral trifluoride structure)", "family": "metal films on oxides and halides", "design": {"metal": "Rh(001)", "substrate": "AlF3(10-10)"}, "interface": "Rh(001) on AlF₃(10−10) (rhombohedral trifluoride structure)", "metal_structure": "fcc", "model": "A clean film on a clean face, at 0 K. It is strained to a common cell with at least six of its atoms to a layer, and never to a smaller one or a multiple of that, even where the two lattices match, so it usually meets the face at many different sites. The work of adhesion is the work to part them, or twice the metal's surface energy if that is less. The contact angle follows from it by the Young–Dupré equation.", "method": "r²SCAN+rVV10 with PAW at 450 eV, in the DFT code. The learned potential PET-MAD searched for the face's reconstruction and the film's placing, and DFT relaxed the lowest that it found, with the ceramic's lower half held and the film's outer layers rigid. There is no dipole correction. Each material's crystal and surface energy, and an insulator's band edges, were calculated once beforehand, and aren't among this design's timed runs.", "check_against_measurements": {"summary": "The work of adhesion was compared with published wetting, mostly read at second hand (Harding 1970, Ogino 1973, Li 1992, Gladkikh 2015, and others). Nearly all is of liquid drops, whose works were divided by 0.78, the median ratio of the liquids' measured tensions to the calculated surface energies. On 46 pairs, changes were 0.73 J/m² off, against 0.84 for predicting none, but changes of substrate alone were no better than predicting none, and Fe, Co and Ni on silica came out about 1 J/m² too low. So the least change is supported only for a change of metal. A single contact angle, fitted to all pairs, does better, at 0.60. Pairs that reacted in the laboratory were left out, though some are allowed here, such as Ti on MgO. The angle was not scored, and the height and the barrier are unchecked. Three pairs that were found later, on Y₂O₃ and BaTiO₃, were missed by 0.4 to 0.6 J/m², and leave those figures nearly as they are. Only 16 of the listed crystals were compared, so the rest are unchecked, as are films of Sb, Bi and compounds.", "properties": {"work of adhesion": {"bar": "missed, with an error in a change of 0.73 J/m² where at most 0.45 was allowed, and 73% of signs right where 80% were needed", "least_change_taken_as_resolved": "0.8 J/m²"}}, "failed": {"a work of adhesion's change between two substrates": "an error in a change of 0.68 J/m², against a bar of 0.45 and 0.60 for predicting no change"}}, "work_of_adhesion_J_per_m2": 0.27, "work_to_part_J_per_m2": 0.27, "work_to_part_before_sides_relax_J_per_m2": 0.29, "work_to_part_by_PET_MAD_J_per_m2": 0.08, "contact_angle_degrees": 156, "metal_surface_energy_J_per_m2": 3.08, "ceramic_surface_energy_mean_of_both_faces_J_per_m2": 1.28, "first_layer_above_highest_ceramic_atom_angstrom": 2.45, "first_layer_to_nearest_ceramic_atom": {"Rh–F": {"least_angstrom": 2.53, "mean_angstrom": 3.31}, "Rh–Al": {"least_angstrom": 3.78, "mean_angstrom": 4.37}}, "in_the_top_angstrom_of_a_cell_of_the_bare_face": "2 F", "area_angstrom2": 120.0, "film_principal_strains": [0.0066, -0.0231], "angle_as_laid_between_film_shortest_in_plane_bond_and_face_shortest_repeat_degrees": 33.0, "k_mesh": [3, 2, 1], "electron_barrier_with_HSE06_edges_eV": 2.82, "ceramic_HSE06_gap_on_its_mesh_eV": 10.71, "barrier_range_over_the_middle_atoms_eV": 0.57, "barrier_definition": "The bulk's HSE06 conduction edge, lined up on the electrostatic potential at the slab's middle atoms, less the slab's r²SCAN+rVV10 Fermi level. The range is the span of those atoms' line-ups. That span is between single sites of a thin, relaxed slab, and isn't the mean's error. In 173 test designs the innermost atoms alone moved the mean by at most about 0.25 eV.", "bulk_HSE06_and_r2SCAN_edges_seconds_on_16_CPUs": 45, "crystals": ["AlF₃ is indexed in R-3c, with a = 4.802 Å, c = 12.491 Å, as DFT relaxed it. It started from the Crystallography Open Database's entry 1000467, which PET-MAD relaxed first."], "structure_relaxed_by_PET_MAD": {"cell_angstrom": [[3.446, -8.964, 0.0], [13.382, 0.0, 0.0], [0.0, 0.0, 28.389]], "elements": ["F", "F", "F", "F", "F", "F", "Al", "Al", "Al", "Al", "F", "F", "F", "F", "F", "F", "F", "F", "F", "F", "F", "F", "Al", "Al", "Al", "Al", "F", "F", "F", "F", "F", "F", "F", "F", "F", "F", "F", "F", "Al", "Al", "Al", "Al", "F", "F", "F", "F", "F", "F", "F", "F", "F", "F", "F", "F", "Al", "Al", "Al", "Al", "F", "F", "F", "F", "F", "F", "F", "F", "F", "F", "F", "F", "Al", "Al", "Al", "Al", "F", "F", "F", "F", "F", "F", "F", "F", "F", "F", "F", "F", "Al", "Al", "Al", "Al", "F", "F", "F", "F", "F", "F", "Rh", "Rh", "Rh", "Rh", "Rh", "Rh", "Rh", "Rh", "Rh", "Rh", "Rh", "Rh", "Rh", "Rh", "Rh", "Rh", "Rh", "Rh", "Rh", "Rh", "Rh", "Rh", "Rh", "Rh", "Rh", "Rh", "Rh", "Rh", "Rh", "Rh", "Rh", "Rh", "Rh", "Rh", "Rh", "Rh", "Rh", "Rh", "Rh", "Rh", "Rh", "Rh", "Rh", "Rh", "Rh", "Rh", "Rh", "Rh", "Rh", "Rh", "Rh", "Rh", "Rh", "Rh", "Rh", "Rh", "Rh", "Rh", "Rh", "Rh", "Rh", "Rh", "Rh", "Rh", "Rh", "Rh", "Rh", "Rh"], "positions_angstrom": [[5.56, -7.579, 5.5], [3.837, -3.097, 5.5], [10.051, -1.867, 5.503], [11.774, -6.348, 5.503], [7.228, -4.306, 6.797], [8.951, -8.788, 6.797], [11.08, -5.927, 6.904], [9.357, -1.445, 6.904], [5.32, -8.349, 6.903], [3.597, -3.868, 6.903], [13.48, -3.166, 6.797], [15.203, -7.648, 6.797], [3.221, -5.522, 6.922], [1.498, -1.04, 6.922], [9.692, -4.95, 6.921], [7.97, -0.468, 6.921], [8.913, -2.755, 7.905], [10.636, -7.237, 7.905], [4.112, -7.672, 7.902], [2.389, -3.19, 7.902], [12.054, -5.113, 8.058], [10.331, -0.632, 8.058], [14.152, -2.316, 8.077], [15.875, -6.798, 8.077], [8.296, -4.488, 8.078], [6.573, -0.006, 8.078], [4.864, -3.817, 8.059], [6.587, -8.298, 8.059], [7.981, -6.233, 8.369], [6.258, -1.751, 8.369], [12.75, -1.231, 8.37], [14.473, -5.713, 8.37], [13.593, -3.496, 9.309], [15.316, -7.978, 9.309], [7.09, -3.987, 9.309], [8.813, -8.468, 9.309], [3.382, -5.896, 9.477], [1.659, -1.414, 9.477], [7.332, -7.47, 9.477], [5.609, -2.988, 9.477], [13.162, -5.229, 9.477], [11.439, -0.747, 9.477], [9.56, -4.562, 9.477], [7.837, -0.08, 9.477], [10.985, -2.468, 9.749], [12.708, -6.95, 9.749], [5.843, -6.496, 9.749], [4.12, -2.014, 9.749], [4.959, -4.273, 10.607], [6.682, -8.756, 10.606], [11.819, -4.709, 10.606], [10.096, -0.226, 10.606], [8.084, -6.626, 10.951], [6.364, -2.145, 10.95], [10.302, -3.739, 10.821], [12.025, -8.22, 10.823], [4.484, -6.009, 10.822], [2.761, -1.528, 10.822], [12.562, -0.866, 10.953], [14.284, -5.349, 10.953], [4.077, -7.743, 11.042], [2.356, -3.261, 11.042], [8.84, -2.722, 11.033], [10.562, -7.205, 11.043], [9.686, -4.951, 12.002], [7.964, -0.47, 12.0], [3.212, -5.524, 12.0], [1.49, -1.04, 12.001], [11.046, -2.86, 12.241], [12.768, -7.345, 12.249], [1.814, -4.432, 12.286], [3.536, -8.912, 12.287], [9.373, -6.697, 12.285], [7.661, -2.219, 12.282], [5.619, -6.157, 12.249], [3.897, -1.679, 12.248], [7.067, -3.971, 12.447], [8.781, -8.453, 12.448], [13.583, -3.525, 12.45], [15.302, -8.01, 12.458], [12.726, -1.22, 13.505], [14.451, -5.7, 13.508], [7.963, -6.257, 13.504], [6.259, -1.785, 13.496], [4.198, -8.079, 13.6], [2.475, -3.6, 13.6], [6.564, -5.3, 13.376], [4.858, -0.833, 13.368], [12.318, -2.863, 13.37], [14.04, -7.344, 13.381], [8.716, -2.395, 13.591], [10.415, -6.876, 13.604], [11.991, -3.764, 14.698], [13.717, -8.229, 14.72], [5.728, -4.835, 14.703], [4.066, -0.404, 14.734], [20.283, -16.002, 17.233], [19.015, -8.611, 17.238], [19.641, -12.308, 17.218], [21.222, -10.221, 17.228], [22.771, -8.087, 17.241], [21.825, -13.895, 17.223], [23.408, -11.776, 17.241], [24.937, -9.673, 17.241], [26.482, -7.544, 17.226], [24.035, -15.476, 17.247], [25.573, -13.364, 17.241], [27.119, -11.248, 17.237], [28.693, -9.149, 17.24], [27.743, -14.945, 17.231], [29.332, -12.838, 17.221], [17.485, -10.717, 17.245], [18.128, -14.419, 17.237], [14.976, -7.297, 19.09], [17.16, -8.879, 19.093], [17.784, -12.573, 19.088], [19.345, -10.466, 19.09], [20.893, -8.357, 19.084], [19.986, -14.152, 19.086], [21.521, -12.038, 19.077], [23.074, -9.934, 19.091], [24.631, -7.827, 19.088], [22.159, -15.735, 19.089], [23.702, -13.626, 19.088], [25.26, -11.518, 19.093], [26.812, -9.408, 19.084], [25.89, -15.206, 19.094], [27.447, -13.1, 19.085], [28.988, -10.992, 19.086], [29.624, -14.686, 19.079], [20.29, -15.999, 20.995], [19.027, -8.617, 20.995], [19.658, -12.308, 20.995], [21.209, -10.199, 20.995], [22.76, -8.09, 20.995], [21.841, -13.89, 20.995], [23.392, -11.78, 20.995], [24.942, -9.671, 20.995], [26.493, -7.562, 20.995], [24.023, -15.471, 20.995], [25.574, -13.362, 20.995], [27.125, -11.253, 20.995], [28.676, -9.144, 20.995], [27.756, -14.944, 20.995], [29.307, -12.835, 20.995], [17.476, -10.726, 20.995], [18.107, -14.417, 20.995], [14.978, -7.299, 22.89], [17.16, -8.88, 22.89], [17.792, -12.571, 22.89], [19.342, -10.462, 22.89], [20.893, -8.353, 22.89], [19.974, -14.153, 22.89], [21.525, -12.044, 22.89], [23.076, -9.935, 22.89], [24.627, -7.826, 22.89], [22.156, -15.735, 22.89], [23.707, -13.626, 22.89], [25.258, -11.517, 22.89], [26.809, -9.408, 22.89], [25.89, -15.208, 22.89], [27.441, -13.099, 22.89], [28.992, -10.99, 22.89], [29.623, -14.68, 22.89]]}, "structure_relaxed_by_DFT": {"cell_angstrom": [[3.446, -8.964, 0.0], [13.382, 0.0, 0.0], [0.0, 0.0, 28.389]], "elements": ["F", "F", "F", "F", "F", "F", "Al", "Al", "Al", "Al", "F", "F", "F", "F", "F", "F", "F", "F", "F", "F", "F", "F", "Al", "Al", "Al", "Al", "F", "F", "F", "F", "F", "F", "F", "F", "F", "F", "F", "F", "Al", "Al", "Al", "Al", "F", "F", "F", "F", "F", "F", "F", "F", "F", "F", "F", "F", "Al", "Al", "Al", "Al", "F", "F", "F", "F", "F", "F", "F", "F", "F", "F", "F", "F", "Al", "Al", "Al", "Al", "F", "F", "F", "F", "F", "F", "F", "F", "F", "F", "F", "F", "Al", "Al", "Al", "Al", "F", "F", "F", "F", "F", "F", "Rh", "Rh", "Rh", "Rh", "Rh", "Rh", "Rh", "Rh", "Rh", "Rh", "Rh", "Rh", "Rh", "Rh", "Rh", "Rh", "Rh", "Rh", "Rh", "Rh", "Rh", "Rh", "Rh", "Rh", "Rh", "Rh", "Rh", "Rh", "Rh", "Rh", "Rh", "Rh", "Rh", "Rh", "Rh", "Rh", "Rh", "Rh", "Rh", "Rh", "Rh", "Rh", "Rh", "Rh", "Rh", "Rh", "Rh", "Rh", "Rh", "Rh", "Rh", "Rh", "Rh", "Rh", "Rh", "Rh", "Rh", "Rh", "Rh", "Rh", "Rh", "Rh", "Rh", "Rh", "Rh", "Rh", "Rh", "Rh"], "positions_angstrom": [[5.56, -7.579, 5.5], [3.837, -3.097, 5.5], [10.051, -1.867, 5.503], [11.774, -6.348, 5.503], [7.228, -4.306, 6.797], [8.951, -8.788, 6.797], [11.08, -5.927, 6.904], [9.357, -1.445, 6.904], [5.32, -8.349, 6.903], [3.597, -3.868, 6.903], [13.48, -3.166, 6.797], [15.203, -7.648, 6.797], [3.221, -5.522, 6.922], [1.498, -1.04, 6.922], [9.692, -4.95, 6.921], [7.97, -0.468, 6.921], [8.913, -2.755, 7.905], [10.636, -7.237, 7.905], [4.112, -7.672, 7.902], [2.389, -3.19, 7.902], [12.054, -5.113, 8.058], [10.331, -0.632, 8.058], [14.152, -2.316, 8.077], [15.875, -6.798, 8.077], [8.296, -4.488, 8.078], [6.573, -0.006, 8.078], [4.864, -3.817, 8.059], [6.587, -8.298, 8.059], [7.981, -6.233, 8.369], [6.258, -1.751, 8.369], [12.75, -1.231, 8.37], [14.473, -5.713, 8.37], [13.593, -3.496, 9.309], [15.316, -7.978, 9.309], [7.09, -3.987, 9.309], [8.813, -8.468, 9.309], [3.382, -5.896, 9.477], [1.659, -1.414, 9.477], [7.332, -7.47, 9.477], [5.609, -2.988, 9.477], [13.162, -5.229, 9.477], [11.439, -0.747, 9.477], [9.56, -4.562, 9.477], [7.837, -0.08, 9.477], [10.985, -2.468, 9.749], [12.708, -6.95, 9.749], [5.843, -6.496, 9.749], [4.12, -2.014, 9.749], [4.948, -4.275, 10.578], [6.671, -8.758, 10.577], [11.809, -4.716, 10.578], [10.086, -0.231, 10.578], [8.098, -6.655, 10.934], [6.379, -2.172, 10.93], [10.301, -3.74, 10.846], [12.021, -8.22, 10.845], [4.484, -6.009, 10.846], [2.76, -1.528, 10.843], [12.554, -0.836, 10.936], [14.282, -5.323, 10.928], [4.059, -7.734, 11.049], [2.345, -3.255, 11.039], [8.836, -2.739, 11.044], [10.55, -7.226, 11.054], [9.674, -4.968, 11.979], [7.955, -0.487, 11.979], [3.198, -5.514, 11.981], [1.474, -1.034, 11.978], [11.08, -2.892, 12.245], [12.799, -7.362, 12.236], [1.804, -4.424, 12.306], [3.525, -8.91, 12.315], [9.359, -6.708, 12.319], [7.65, -2.231, 12.31], [5.632, -6.121, 12.238], [3.91, -1.645, 12.233], [7.046, -3.969, 12.503], [8.75, -8.447, 12.52], [13.576, -3.528, 12.476], [15.291, -8.025, 12.521], [12.73, -1.235, 13.48], [14.444, -5.702, 13.471], [7.948, -6.24, 13.483], [6.246, -1.77, 13.472], [4.234, -8.07, 13.581], [2.498, -3.578, 13.577], [6.53, -5.298, 13.448], [4.825, -0.84, 13.437], [12.318, -2.883, 13.431], [14.02, -7.348, 13.439], [8.739, -2.382, 13.575], [10.445, -6.86, 13.587], [11.968, -3.869, 14.684], [13.604, -8.278, 14.714], [5.548, -4.818, 14.661], [3.905, -0.453, 14.726], [20.275, -16.005, 17.174], [19.012, -8.602, 17.177], [19.642, -12.304, 17.167], [21.228, -10.219, 17.17], [22.764, -8.09, 17.185], [21.828, -13.893, 17.152], [23.403, -11.776, 17.185], [24.931, -9.67, 17.18], [26.478, -7.545, 17.168], [24.033, -15.476, 17.186], [25.568, -13.363, 17.174], [27.113, -11.247, 17.182], [28.691, -9.162, 17.182], [27.741, -14.947, 17.176], [29.326, -12.84, 17.159], [17.478, -10.721, 17.18], [18.118, -14.425, 17.178], [14.976, -7.297, 19.026], [17.161, -8.881, 19.031], [17.785, -12.571, 19.023], [19.344, -10.465, 19.025], [20.888, -8.354, 19.025], [19.984, -14.154, 19.02], [21.52, -12.04, 19.02], [23.071, -9.932, 19.032], [24.632, -7.828, 19.031], [22.157, -15.733, 19.025], [23.701, -13.624, 19.024], [25.26, -11.519, 19.03], [26.81, -9.408, 19.026], [25.889, -15.205, 19.03], [27.444, -13.102, 19.025], [28.987, -10.992, 19.026], [29.621, -14.683, 19.021], [20.289, -15.999, 20.942], [19.026, -8.617, 20.942], [19.658, -12.308, 20.942], [21.209, -10.199, 20.942], [22.76, -8.09, 20.942], [21.84, -13.89, 20.942], [23.391, -11.781, 20.942], [24.942, -9.672, 20.942], [26.493, -7.562, 20.942], [24.023, -15.472, 20.942], [25.574, -13.362, 20.942], [27.124, -11.253, 20.942], [28.675, -9.144, 20.942], [27.756, -14.944, 20.942], [29.307, -12.835, 20.942], [17.475, -10.726, 20.942], [18.107, -14.417, 20.942], [14.977, -7.299, 22.836], [17.16, -8.881, 22.836], [17.791, -12.572, 22.836], [19.342, -10.462, 22.836], [20.893, -8.353, 22.836], [19.974, -14.153, 22.836], [21.524, -12.044, 22.836], [23.075, -9.935, 22.836], [24.626, -7.826, 22.836], [22.156, -15.735, 22.836], [23.707, -13.626, 22.836], [25.258, -11.517, 22.836], [26.809, -9.408, 22.836], [25.889, -15.208, 22.836], [27.44, -13.099, 22.836], [28.991, -10.99, 22.836], [29.623, -14.681, 22.836]]}, "run_times": ["search of a film's placings with PET-MAD (164 atoms): 125 s on 16 vCPUs (AMD EPYC).", "r²SCAN+rVV10 relaxation of a slab, 5 runs (68 to 164 atoms): 31 to 304 s each on 16 vCPUs (AMD EPYC).", "r²SCAN+rVV10 levels of a slab (164 atoms): 195 s on 16 vCPUs (Intel Xeon)."]}